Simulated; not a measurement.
{"formula": "BaIn2ZrF8", "space_group": "P2/m", "property": "relaxed structure and formation energy", "method": {"name": "r²SCAN", "program": "dft", "known_error": "On oxides and halides in our tests, it missed measured formation enthalpies by 0.07 eV per atom and volumes by 1% on average. Its competing phases and elements may have used any of our builds. Put on one zero, their energies agreed within 0.13 meV per atom in nine of ten, but about one magnetic run in fifty ended in another state."}, "notes": ["A learned potential took the relaxation's first steps, and DFT finished it. No distortion of lower symmetry was looked for, except any that an order of spins or orbitals brings, so the crystal may be unstable against one.", "The hull is built from a list of measured and predicted phases of these elements, in the same method. Most of those were relaxed by a learned potential and then loosely by DFT, which in a few left the potential's cell as it was.", "In our tests the cohesive energies of 22 transition metals missed by 0.4 eV per atom on average, and a compound carries its elements' errors in proportion.", "A label such as F1 counts that element's sites, in the structure's order.", "Our list of phases has no other structure of this formula, so none was compared.", "The gap of a halide in r²SCAN is typically 25 to 35% too narrow, by our tests."], "values": {"formation_energy_eV_per_atom": -3.265, "energy_above_hull_meV_per_atom": 141, "cohesive_energy_eV_per_atom": 4.9, "band_gap_eV": 2.44, "gap_is_direct": false, "least_direct_gap_eV": 2.55, "density_g_per_cm3": 4.49, "volume_Å3_per_atom": 18.79, "magnetic_order": "none", "dimensions_of_bonding": 3, "is_polar": false, "nearest_neighbours_Å": {"Zr–F": 2.0, "In–F": 2.57, "Ba–F": 2.63}, "neighbours": {"Ba": "8 F (2 at 2.63, 4 at 2.72 and 2 at 2.81 Å)", "In": "6 F (2 at 2.57, 2 at 2.80 and 2 at 2.90 Å) [2 more F at 3.26 Å]", "Zr": "6 F (2 at 2.00 and 4 at 2.05 Å) [ZrF₆ octahedron, angles 80 to 100°]", "F1": "2 In at 2.57 Å and 2 Ba at 2.63 and 2.81 Å", "F2": "1 Zr at 2.00 Å and 2 In at 2.90 Å", "F3": "1 Zr at 2.05 Å, 1 Ba at 2.72 Å and 1 In at 2.80 Å"}, "shortest_distances_of_other_pairs_Å": {"In–In": 3.95, "Ba–Zr": 3.96}, "lowest_mixture_of_other_formulas": [{"formula": "BaZrF6", "space_group": "P2_1/c", "share_of_atoms": 0.667, "formation_energy_eV_per_atom": -4.173, "structure_is_from": "the Materials Project"}, {"formula": "InF2", "space_group": "C2/c", "share_of_atoms": 0.25, "formation_energy_eV_per_atom": -2.498, "structure_is_from": "Alexandria"}, {"formula": "In", "share_of_atoms": 0.083}], "energy_above_that_mixture_meV_per_atom": 141}, "structure": {"cell": {"a": 4.401, "b": 7.918, "c": 6.483, "beta": 93.52}, "sites": [["Ba", "1a", 0, 0, 0], ["In", "2l", 0.5, 0.2493, 0.5], ["Zr", "1b", 0, 0.5, 0], ["F", "2m", 0.4981, 0, 0.2471], ["F", "2n", 0.389, 0.5, 0.1775], ["F", "4o", 0.101, 0.3014, 0.8141]], "relaxed_in": "r²SCAN", "before_relaxation": {"source": "a calculated one from the Alexandria database", "space_group": "P2/m", "cell": {"a": 4.554, "b": 8.023, "c": 6.53, "beta": 93.45}, "sites": [["Ba", "1a", 0, 0, 0], ["In", "2l", 0.5, 0.249, 0.5], ["Zr", "1b", 0, 0.5, 0], ["F", "2m", 0.488, 0, 0.2451], ["F", "2n", 0.3793, 0.5, 0.1796], ["F", "4o", 0.1045, 0.3019, 0.8136]]}}, "notes_on_the_results": {"notes": ["Through its 8 F, Ba shares edges with 2 Ba, 4 In and 2 Zr, and corners with 4 In. Through its 6 F, In shares edges with 2 Ba and 2 In, and corners with 2 Ba and 4 Zr. Through its 6 F, Zr shares edges with 2 Ba, and corners with 8 In.", "The formation energy is relative to bcc Ba, tetragonal In, ω-Zr (lower in r²SCAN than its usual form) and F₂ molecules.", "No moments survive from a start with parallel spins.", "The band gap is indirect, from the zone-boundary point k = (0.5, 0, −0.5) to the zone-boundary point k = (0.5, 0, 0). The least direct gap lies at the zone-boundary point k = (0.5, 0, 0). Here k is in the reciprocal axes of the conventional cell."]}, "run_times": {"relaxation_and_ground_state": ["The learned potential PET-MAD, first guess at the structure, which DFT may not use (12 atoms): 17 s on 4 vCPUs (AMD EPYC).", "r²SCAN single point (12 atoms, 54 k-points, spin-polarised): 12 s on 4 vCPUs (AMD EPYC).", "r²SCAN relaxation, 2 runs (12 atoms): 7 s (192 k-points, 2 steps) and 12 s (54 k-points, 8 steps) on 16 vCPUs (AMD EPYC).", "r²SCAN single point with band energies (12 atoms, 40 k-points, bands at 101 k-points): 9 s on 16 vCPUs (AMD EPYC).", "r²SCAN single point with band energies (12 atoms, 40 k-points, bands at 20 k-points): 10 s on 4 vCPUs (AMD EPYC).", "Together these used 10 vCPU-minutes."]}}